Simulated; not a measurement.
{"material": "amorphous Ga₀.₆Dy₀.₄O₁.₅ on GaN", "family": "amorphous insulators on GaN and silicon carbide", "design": {"channel": "GaN", "host": "Ga", "guest": "Dy", "share": 0.4, "nitrogen": 0}, "what": "one periodic stack of amorphous Ga₀.₆Dy₀.₄O₁.₅ and GaN(0001), with two interfaces", "formula": "Dy19Ga149H18N120O81", "method": "Quenched from the melt with the learned potential PET-MAD, and partly relaxed in r²SCAN (our DFT code) with the channel's inner planes held. The barriers use this stack's line-up, HSE06 edges for the channel, and dielectric-dependent PBE0 edges for the vibrating glass. The channel is two mirrored halves, whose backs are capped with hydrogen and face each other across a gap.", "check_against_measurements": {"summary": "Barriers for holes were compared with 18 photoemission values from three groups, mostly of simple oxides on GaN. A change of insulator within one group's values was 0.63 eV off, against 1.03 eV for predicting no change, but among the metal oxides alone it was hardly better than predicting no change. Barriers for electrons failed the same check (1.6 eV off, no better than no change), and oxynitrides, the interface's own dipole and the other properties are unchecked.", "properties": {"barrier for holes": {"bar": "missed, with an error in a change of 0.63 eV, where 0.5 was allowed and predicting no change gives 1.03", "least_change_taken_as_resolved": "0.65 eV"}}, "failed": {"barrier for electrons": "an error in a change of 1.63 eV, against a bar of 0.50 and 1.60 for predicting no change"}}, "known_limit": "Against 12 measured cases on GaN and SiC, ten of this method's conduction edges were within about 0.8 eV, as often high as low. MgO's was about 3 eV too low, and that of an oxide of Al and Ti 1.5 eV too high. So a change in the barrier for electrons between insulators was no better than predicting none. Where our DFT code holds a lanthanide's 4f shell in the core, it uses pslibrary's PAW files with an added f projector. That projector was set by agreement with VASP, so a repeat in VASP isn't wholly independent.", "caveats": ["The learned potential treated Dy as Y. DFT has Dy with its 4f shell in the core, so the edges leave out any 4f levels.", "By our own rule, a cell is partly crystallised if its cations' strongest Bragg peak is over half a perfect crystal's. Glassy ones have 0.15 to 0.4 of it, and some lie between.", "The hybrid's gaps of these glasses can miss those of real films by about 2 eV either way. Silica's is 9.9 eV against a measured 8.9 (Afanas'ev and Stesmans, 2000), and MgO's barriers on GaN are 2.3 eV for holes and 0.1 for electrons, against a measured 1.2 and 2.8 (Supardan and colleagues, 2019)."], "against_photoemission": "This very pair wasn't compared. In the check's Ga₂O₃ on GaN, the insulator's conduction edge over the channel's valence edge is 0.38 eV below one group's measured value, and the barrier for holes is within 0.1 eV of one group's measured value. This design may miss by another amount.", "quench_ps": 13.8, "partly_crystallised": false, "strongest_bragg_peak_of_the_cations": 0.168, "barriers_ev": {"electrons": 1.017, "holes": 1.041}, "r2scan_gap_at_one_k_point_ev": 2.414, "largest_force_left_ev_angstrom": 0.078, "structure_from_learned_potential": {"lattice_angstrom": [[9.567, 5.524, 0.0], [-9.567, 5.524, 0.0], [0.0, 0.0, 48.59]], "sites_fractional": [["Ga", 0.0032, 0.5052, 0.5783], ["Ga", 0.1691, 0.8383, 0.5778], ["Ga", 0.9988, 0.0026, 0.5791], ["Ga", 0.1668, 0.335, 0.5762], ["Ga", 0.3299, 0.6687, 0.5771], ["Ga", 0.3329, 0.169, 0.576], ["Ga", 0.4997, 0.504, 0.5769], ["Ga", 0.6663, 0.8337, 0.5753], ["Ga", 0.5015, 0.0008, 0.5763], ["Ga", 0.6732, 0.337, 0.5777], ["Ga", 0.8322, 0.6649, 0.5779], ["Ga", 0.8328, 0.1677, 0.5761], ["N", 0.1665, 0.6717, 0.5645], ["N", 0.3344, 0.0018, 0.564], ["N", 0.1648, 0.1659, 0.5637], ["N", 0.3325, 0.5031, 0.5638], ["N", 0.4973, 0.8331, 0.5634], ["N", 0.5036, 0.3373, 0.5651], ["N", 0.6678, 0.6669, 0.5638], ["N", 0.834, 0.0013, 0.5638], ["N", 0.6668, 0.168, 0.5639], ["N", 0.8376, 0.5035, 0.5637], ["N", 0.0005, 0.8359, 0.5658], ["N", 0.9996, 0.3365, 0.5642], ["Ga", 0.1664, 0.6672, 0.5241], ["Ga", 0.3332, 0.9998, 0.5239], ["Ga", 0.1659, 0.166, 0.5239], ["Ga", 0.3334, 0.5007, 0.5238], ["Ga", 0.4994, 0.833, 0.5236], ["Ga", 0.501, 0.3342, 0.5243], ["Ga", 0.6672, 0.6664, 0.5238], ["Ga", 0.8343, 0.0006, 0.5239], ["Ga", 0.6665, 0.1669, 0.5238], ["Ga", 0.8343, 0.5006, 0.5241], ["Ga", 1.0, 0.8338, 0.5248], ["Ga", 0.9999, 0.3343, 0.5241], ["N", 0.0, 0.5, 0.5108], ["N", 0.1667, 0.8333, 0.5108], ["N", 0.0, 0.0, 0.5108], ["N", 0.1667, 0.3333, 0.5108], ["N", 0.3333, 0.6667, 0.5108], ["N", 0.3333, 0.1667, 0.5108], ["N", 0.5, 0.5, 0.5108], ["N", 0.6667, 0.8333, 0.5108], ["N", 0.5, 0.0, 0.5108], ["N", 0.6667, 0.3333, 0.5108], ["N", 0.8333, 0.6667, 0.5108], ["N", 0.8333, 0.1667, 0.5108], ["Ga", 0.0, 0.5, 0.4705], ["Ga", 0.1667, 0.8333, 0.4705], ["Ga", 0.0, 0.0, 0.4705], ["Ga", 0.1667, 0.3333, 0.4705], ["Ga", 0.3333, 0.6667, 0.4705], ["Ga", 0.3333, 0.1667, 0.4705], ["Ga", 0.5, 0.5, 0.4705], ["Ga", 0.6667, 0.8333, 0.4705], ["Ga", 0.5, 0.0, 0.4705], ["Ga", 0.6667, 0.3333, 0.4705], ["Ga", 0.8333, 0.6667, 0.4705], ["Ga", 0.8333, 0.1667, 0.4705], ["N", 0.1667, 0.6667, 0.4574], ["N", 0.3333, 1.0, 0.4574], ["N", 0.1667, 0.1667, 0.4574], ["N", 0.3333, 0.5, 0.4574], ["N", 0.5, 0.8333, 0.4574], ["N", 0.5, 0.3333, 0.4574], ["N", 0.6667, 0.6667, 0.4574], ["N", 0.8333, 1.0, 0.4574], ["N", 0.6667, 0.1667, 0.4574], ["N", 0.8333, 0.5, 0.4574], ["N", 0.0, 0.8333, 0.4574], ["N", 1.0, 0.3333, 0.4574], ["Ga", 0.1667, 0.6667, 0.4171], ["Ga", 0.3333, 1.0, 0.4171], ["Ga", 0.1667, 0.1667, 0.4171], ["Ga", 0.3333, 0.5, 0.4171], ["Ga", 0.5, 0.8333, 0.4171], ["Ga", 0.5, 0.3333, 0.4171], ["Ga", 0.6667, 0.6667, 0.4171], ["Ga", 0.8333, 1.0, 0.4171], ["Ga", 0.6667, 0.1667, 0.4171], ["Ga", 0.8333, 0.5, 0.4171], ["Ga", 0.0, 0.8333, 0.4171], ["Ga", 1.0, 0.3333, 0.4171], ["N", 0.0, 0.5, 0.4039], ["N", 0.1667, 0.8333, 0.4039], ["N", 0.0, 0.0, 0.4039], ["N", 0.1667, 0.3333, 0.4039], ["N", 0.3333, 0.6667, 0.4039], ["N", 0.3333, 0.1667, 0.4039], ["N", 0.5, 0.5, 0.4039], ["N", 0.6667, 0.8333, 0.4039], ["N", 0.5, 0.0, 0.4039], ["N", 0.6667, 0.3333, 0.4039], ["N", 0.8333, 0.6667, 0.4039], ["N", 0.8333, 0.1667, 0.4039], ["Ga", 0.0, 0.5, 0.3636], ["Ga", 0.1667, 0.8333, 0.3636], ["Ga", 0.0, 0.0, 0.3636], ["Ga", 0.1667, 0.3333, 0.3636], ["Ga", 0.3333, 0.6667, 0.3636], ["Ga", 0.3333, 0.1667, 0.3636], ["Ga", 0.5, 0.5, 0.3636], ["Ga", 0.6667, 0.8333, 0.3636], ["Ga", 0.5, 0.0, 0.3636], ["Ga", 0.6667, 0.3333, 0.3636], ["Ga", 0.8333, 0.6667, 0.3636], ["Ga", 0.8333, 0.1667, 0.3636], ["N", 0.1667, 0.6667, 0.3505], ["N", 0.3333, 1.0, 0.3505], ["N", 0.1667, 0.1667, 0.3505], ["N", 0.3333, 0.5, 0.3505], ["N", 0.5, 0.8333, 0.3505], ["N", 0.5, 0.3333, 0.3505], ["N", 0.6667, 0.6667, 0.3505], ["N", 0.8333, 1.0, 0.3505], ["N", 0.6667, 0.1667, 0.3505], ["N", 0.8333, 0.5, 0.3505], ["N", 0.0, 0.8333, 0.3505], ["N", 1.0, 0.3333, 0.3505], ["H", 0.3333, 1.0, 0.3295], ["H", 0.1667, 0.1667, 0.3295], ["H", 0.3333, 0.5, 0.3295], ["H", 0.5, 0.8333, 0.3295], ["H", 0.6667, 0.6667, 0.3295], ["H", 0.6667, 0.1667, 0.3295], ["H", 0.8333, 0.5, 0.3295], ["H", 0.0, 0.8333, 0.3295], ["H", 1.0, 0.3333, 0.3295], ["Ga", 0.992, 0.505, 0.9995], ["Ga", 0.1723, 0.8347, 0.0078], ["Ga", 0.9799, 0.9769, 0.999], ["Ga", 0.1718, 0.3477, 0.0001], ["Ga", 0.3201, 0.641, 0.9993], ["Ga", 0.3276, 0.1661, 0.9976], ["Ga", 0.5176, 0.5063, 0.9993], ["Ga", 0.6546, 0.8262, 0.0023], ["Ga", 0.5021, 0.9979, 0.9985], ["Ga", 0.6644, 0.3347, 0.9972], ["Ga", 0.8328, 0.6808, 0.0005], ["Ga", 0.8397, 0.1702, 0.9994], ["N", 0.1654, 0.6631, 0.0127], ["N", 0.3378, 0.0038, 0.0128], ["N", 0.1539, 0.1625, 0.0092], ["N", 0.3467, 0.4963, 0.0147], ["N", 0.4827, 0.8238, 0.0128], ["N", 0.4973, 0.3285, 0.0121], ["N", 0.6695, 0.6725, 0.0164], ["N", 0.8269, 0.9981, 0.0131], ["N", 0.6695, 0.1684, 0.0118], ["N", 0.8262, 0.5055, 0.0122], ["N", 0.0083, 0.8343, 0.0161], ["N", 0.9995, 0.3401, 0.0132], ["Ga", 0.1668, 0.6643, 0.0541], ["Ga", 0.3367, 0.0032, 0.0537], ["Ga", 0.1649, 0.166, 0.0518], ["Ga", 0.3363, 0.4999, 0.054], ["Ga", 0.4973, 0.8322, 0.053], ["Ga", 0.5003, 0.3334, 0.0524], ["Ga", 0.6664, 0.6668, 0.0548], ["Ga", 0.8326, 1.0, 0.0533], ["Ga", 0.6675, 0.1677, 0.0524], ["Ga", 0.8313, 0.5005, 0.0527], ["Ga", 0.9992, 0.8334, 0.0553], ["Ga", 0.9994, 0.3336, 0.0533], ["N", 0.0, 0.5, 0.0666], ["N", 0.1667, 0.8333, 0.0666], ["N", 0.0, 0.0, 0.0666], ["N", 0.1667, 0.3333, 0.0666], ["N", 0.3333, 0.6667, 0.0666], ["N", 0.3333, 0.1667, 0.0666], ["N", 0.5, 0.5, 0.0666], ["N", 0.6667, 0.8333, 0.0666], ["N", 0.5, 0.0, 0.0666], ["N", 0.6667, 0.3333, 0.0666], ["N", 0.8333, 0.6667, 0.0666], ["N", 0.8333, 0.1667, 0.0666], ["Ga", 0.0, 0.5, 0.1069], ["Ga", 0.1667, 0.8333, 0.1069], ["Ga", 0.0, 0.0, 0.1069], ["Ga", 0.1667, 0.3333, 0.1069], ["Ga", 0.3333, 0.6667, 0.1069], ["Ga", 0.3333, 0.1667, 0.1069], ["Ga", 0.5, 0.5, 0.1069], ["Ga", 0.6667, 0.8333, 0.1069], ["Ga", 0.5, 0.0, 0.1069], ["Ga", 0.6667, 0.3333, 0.1069], ["Ga", 0.8333, 0.6667, 0.1069], ["Ga", 0.8333, 0.1667, 0.1069], ["N", 0.1667, 0.6667, 0.1201], ["N", 0.3333, 1.0, 0.1201], ["N", 0.1667, 0.1667, 0.1201], ["N", 0.3333, 0.5, 0.1201], ["N", 0.5, 0.8333, 0.1201], ["N", 0.5, 0.3333, 0.1201], ["N", 0.6667, 0.6667, 0.1201], ["N", 0.8333, 1.0, 0.1201], ["N", 0.6667, 0.1667, 0.1201], ["N", 0.8333, 0.5, 0.1201], ["N", 0.0, 0.8333, 0.1201], ["N", 1.0, 0.3333, 0.1201], ["Ga", 0.1667, 0.6667, 0.1604], ["Ga", 0.3333, 1.0, 0.1604], ["Ga", 0.1667, 0.1667, 0.1604], ["Ga", 0.3333, 0.5, 0.1604], ["Ga", 0.5, 0.8333, 0.1604], ["Ga", 0.5, 0.3333, 0.1604], ["Ga", 0.6667, 0.6667, 0.1604], ["Ga", 0.8333, 1.0, 0.1604], ["Ga", 0.6667, 0.1667, 0.1604], ["Ga", 0.8333, 0.5, 0.1604], ["Ga", 0.0, 0.8333, 0.1604], ["Ga", 1.0, 0.3333, 0.1604], ["N", 0.0, 0.5, 0.1735], ["N", 0.1667, 0.8333, 0.1735], ["N", 0.0, 0.0, 0.1735], ["N", 0.1667, 0.3333, 0.1735], ["N", 0.3333, 0.6667, 0.1735], ["N", 0.3333, 0.1667, 0.1735], ["N", 0.5, 0.5, 0.1735], ["N", 0.6667, 0.8333, 0.1735], ["N", 0.5, 0.0, 0.1735], ["N", 0.6667, 0.3333, 0.1735], ["N", 0.8333, 0.6667, 0.1735], ["N", 0.8333, 0.1667, 0.1735], ["Ga", 0.0, 0.5, 0.2138], ["Ga", 0.1667, 0.8333, 0.2138], ["Ga", 0.0, 0.0, 0.2138], ["Ga", 0.1667, 0.3333, 0.2138], ["Ga", 0.3333, 0.6667, 0.2138], ["Ga", 0.3333, 0.1667, 0.2138], ["Ga", 0.5, 0.5, 0.2138], ["Ga", 0.6667, 0.8333, 0.2138], ["Ga", 0.5, 0.0, 0.2138], ["Ga", 0.6667, 0.3333, 0.2138], ["Ga", 0.8333, 0.6667, 0.2138], ["Ga", 0.8333, 0.1667, 0.2138], ["N", 0.1667, 0.6667, 0.227], ["N", 0.3333, 1.0, 0.227], ["N", 0.1667, 0.1667, 0.227], ["N", 0.3333, 0.5, 0.227], ["N", 0.5, 0.8333, 0.227], ["N", 0.5, 0.3333, 0.227], ["N", 0.6667, 0.6667, 0.227], ["N", 0.8333, 1.0, 0.227], ["N", 0.6667, 0.1667, 0.227], ["N", 0.8333, 0.5, 0.227], ["N", 0.0, 0.8333, 0.227], ["N", 1.0, 0.3333, 0.227], ["H", 0.3333, 1.0, 0.248], ["H", 0.1667, 0.1667, 0.248], ["H", 0.3333, 0.5, 0.248], ["H", 0.5, 0.8333, 0.248], ["H", 0.6667, 0.6667, 0.248], ["H", 0.6667, 0.1667, 0.248], ["H", 0.8333, 0.5, 0.248], ["H", 0.0, 0.8333, 0.248], ["H", 1.0, 0.3333, 0.248], ["O", 0.8204, 0.9814, 0.7368], ["O", 0.8812, 0.1745, 0.9615], ["O", 0.3015, 0.4613, 0.6716], ["O", 0.2053, 0.4835, 0.9711], ["Dy", 0.7011, 0.9911, 0.9408], ["O", 0.2293, 0.8798, 0.778], ["O", 0.8874, 0.2367, 0.857], ["O", 0.0262, 0.9171, 0.6924], ["O", 0.321, 0.7863, 0.6673], ["O", 0.2425, 0.5038, 0.7836], ["O", 0.6154, 0.8017, 0.9658], ["Ga", 0.5919, 0.2622, 0.6729], ["Ga", 0.7111, 0.7138, 0.9485], ["O", 0.8014, 0.6339, 0.9256], ["Dy", 0.9335, 0.5447, 0.6961], ["O", 0.6397, 0.8261, 0.6123], ["Dy", 0.0262, 0.3807, 0.9417], ["Ga", 0.9903, 0.0578, 0.689], ["O", 0.4762, 0.9526, 0.7999], ["Dy", 0.4847, 0.1529, 0.9376], ["O", 0.517, 0.9224, 0.7087], ["Dy", 0.7438, 0.1111, 0.7098], ["O", 0.5847, 0.2397, 0.8613], ["O", 0.7887, 0.7316, 0.7698], ["Dy", 0.877, 0.8088, 0.893], ["O", 0.6151, 0.7116, 0.7146], ["O", 0.9519, 0.6715, 0.7326], ["O", 0.4855, 0.495, 0.7907], ["O", 0.406, 0.0137, 0.8975], ["O", 0.3345, 0.4476, 0.7334], ["O", 0.7048, 0.4378, 0.7661], ["O", 0.547, 0.282, 0.7088], ["O", 0.1661, 0.3153, 0.6134], ["O", 0.7529, 0.9927, 0.7986], ["O", 0.7336, 0.8375, 0.9188], ["O", 0.9046, 0.4751, 0.8529], ["O", 0.5468, 0.7487, 0.6623], ["Dy", 0.1379, 0.2472, 0.8696], ["Ga", 0.6992, 0.7968, 0.748], ["Ga", 0.811, 0.4886, 0.9403], ["O", 0.6219, 0.9795, 0.8539], ["Ga", 0.8721, 0.3627, 0.634], ["O", 0.9581, 0.2473, 0.7702], ["O", 0.3068, 0.9777, 0.7211], ["Dy", 0.3808, 0.6597, 0.6984], ["O", 0.657, 0.1376, 0.6703], ["O", 0.4088, 0.191, 0.8146], ["O", 0.3233, 0.6697, 0.6161], ["Ga", 0.5624, 0.0739, 0.8767], ["Ga", 0.4292, 0.2672, 0.8502], ["O", 0.9652, 0.2926, 0.656], ["O", 0.6093, 0.5417, 0.9663], ["O", 0.9687, 0.5241, 0.9622], ["O", 0.1122, 0.5045, 0.6995], ["Ga", 0.1272, 0.6988, 0.7918], ["Ga", 0.3804, 0.9449, 0.6895], ["Ga", 0.7169, 0.5117, 0.6399], ["Dy", 0.0136, 0.398, 0.8115], ["Dy", 0.7174, 0.6728, 0.8145], ["Dy", 0.0261, 0.7086, 0.8463], ["Ga", 0.3569, 0.0228, 0.6292], ["O", 0.3285, 0.1446, 0.9608], ["O", 0.6993, 0.0935, 0.9017], ["O", 0.792, 0.4204, 0.6627], ["Dy", 0.3527, 0.5255, 0.8243], ["O", 0.5311, 0.7563, 0.7644], ["O", 0.3293, 0.1578, 0.6138], ["O", 0.136, 0.1029, 0.7464], ["Dy", 0.3344, 0.3265, 0.6416], ["O", 0.8352, 0.1657, 0.6149], ["O", 0.7773, 0.28, 0.8069], ["O", 0.0267, 0.517, 0.6165], ["O", 0.2425, 0.9129, 0.8401], ["Dy", 0.099, 0.8932, 0.7349], ["Ga", 0.1849, 0.6905, 0.6381], ["Ga", 0.1131, 0.3595, 0.6805], ["O", 0.5441, 0.3787, 0.6541], ["O", 0.4656, 0.2329, 0.7607], ["Ga", 0.4087, 0.5637, 0.7639], ["O", 0.9405, 0.0304, 0.8783], ["Ga", 0.5908, 0.9012, 0.8183], ["O", 0.4836, 0.5152, 0.6151], ["O", 0.6466, 0.4437, 0.8223], ["O", 0.19, 0.852, 0.6178], ["O", 0.5001, 0.0042, 0.6147], ["Ga", 0.4856, 0.672, 0.6283], ["O", 0.6493, 0.1215, 0.7522], ["O", 0.1455, 0.3456, 0.8326], ["O", 0.8287, 0.6595, 0.6158], ["O", 0.0111, 0.5366, 0.7724], ["O", 0.5544, 0.7256, 0.8264], ["O", 0.0888, 0.3743, 0.8985], ["Ga", 0.7016, 0.767, 0.6818], ["Ga", 0.2484, 0.9732, 0.8766], ["Ga", 0.536, 0.3542, 0.7904], ["O", 0.5256, 0.0124, 0.9605], ["Ga", 0.9875, 0.1282, 0.7488], ["O", 0.9524, 0.6915, 0.8021], ["Dy", 0.9799, 0.8239, 0.6461], ["O", 0.1169, 0.1793, 0.663], ["O", 0.0828, 0.8265, 0.8866], ["Ga", 0.7305, 0.3503, 0.8367], ["Ga", 0.343, 1.0, 0.8091], ["O", 0.3911, 0.4063, 0.8551], ["O", 0.9831, 0.0041, 0.6174], ["O", 0.8685, 0.4026, 0.9142], ["O", 0.718, 0.3585, 0.6144], ["Dy", 0.6593, 0.9893, 0.6415], ["Dy", 0.1175, 0.4666, 0.7445], ["Ga", 0.7612, 0.144, 0.7828], ["Ga", 0.8678, 0.6056, 0.7667], ["O", 0.0107, 0.211, 0.7107], ["Dy", 0.4291, 0.8961, 0.7527], ["O", 0.6715, 0.3283, 0.9583], ["O", 0.8774, 0.8218, 0.9723], ["Ga", 0.7976, 0.0614, 0.872], ["O", 0.159, 0.6274, 0.8234], ["O", 0.2755, 0.149, 0.873], ["O", 0.7808, 0.672, 0.6671], ["O", 0.805, 0.9701, 0.6755], ["O", 0.8187, 0.3391, 0.72], ["O", 0.0456, 0.6822, 0.6607], ["Dy", 0.3516, 0.2528, 0.7289], ["O", 0.8371, 0.726, 0.8521], ["Ga", 0.654, 0.2945, 0.7406], ["Ga", 0.0078, 0.1784, 0.6308], ["Ga", 0.9346, 0.3779, 0.882], ["O", 0.3903, 0.0821, 0.6652], ["O", 0.2877, 0.686, 0.7375]]}, "structure_after_r2scan": {"lattice_angstrom": [[9.567, 5.524, 0.0], [-9.567, 5.524, 0.0], [0.0, 0.0, 48.59]], "sites_fractional": [["Ga", 0.0031, 0.5027, 0.5786], ["Ga", 0.1694, 0.8363, 0.5781], ["Ga", 0.9989, 0.0003, 0.5793], ["Ga", 0.1673, 0.3333, 0.5764], ["Ga", 0.3303, 0.6669, 0.5772], ["Ga", 0.333, 0.1669, 0.5763], ["Ga", 0.4998, 0.5021, 0.577], ["Ga", 0.666, 0.8318, 0.5754], ["Ga", 0.5021, 0.9991, 0.5767], ["Ga", 0.6736, 0.3353, 0.578], ["Ga", 0.8324, 0.6629, 0.5782], ["Ga", 0.8328, 0.1656, 0.5762], ["N", 0.1666, 0.6697, 0.5646], ["N", 0.3348, 0.9999, 0.5641], ["N", 0.1651, 0.1641, 0.5638], ["N", 0.3327, 0.5016, 0.5639], ["N", 0.4973, 0.8316, 0.5634], ["N", 0.5038, 0.3356, 0.5652], ["N", 0.6681, 0.6652, 0.5639], ["N", 0.8342, 0.9995, 0.564], ["N", 0.667, 0.1665, 0.5639], ["N", 0.838, 0.5019, 0.5638], ["N", 0.0008, 0.834, 0.566], ["N", 0.9999, 0.3344, 0.5643], ["Ga", 0.1664, 0.667, 0.5243], ["Ga", 0.3334, 0.9996, 0.524], ["Ga", 0.1658, 0.1658, 0.524], ["Ga", 0.3333, 0.5004, 0.5239], ["Ga", 0.4992, 0.8331, 0.5237], ["Ga", 0.5011, 0.334, 0.5245], ["Ga", 0.6672, 0.6661, 0.5239], ["Ga", 0.8341, 0.0002, 0.524], ["Ga", 0.6667, 0.1669, 0.5239], ["Ga", 0.8343, 0.5005, 0.5242], ["Ga", 0.0, 0.8336, 0.5249], ["Ga", 0.0, 0.334, 0.5242], ["N", 0.0, 0.5, 0.5108], ["N", 0.1667, 0.8333, 0.5108], ["N", 0.0, 0.0, 0.5108], ["N", 0.1667, 0.3333, 0.5108], ["N", 0.3333, 0.6667, 0.5108], ["N", 0.3333, 0.1667, 0.5108], ["N", 0.5, 0.5, 0.5108], ["N", 0.6667, 0.8333, 0.5108], ["N", 0.5, 0.0, 0.5108], ["N", 0.6667, 0.3333, 0.5108], ["N", 0.8333, 0.6667, 0.5108], ["N", 0.8333, 0.1667, 0.5108], ["Ga", 0.0, 0.5, 0.4705], ["Ga", 0.1667, 0.8333, 0.4705], ["Ga", 0.0, 0.0, 0.4705], ["Ga", 0.1667, 0.3333, 0.4705], ["Ga", 0.3333, 0.6667, 0.4705], ["Ga", 0.3333, 0.1667, 0.4705], ["Ga", 0.5, 0.5, 0.4705], ["Ga", 0.6667, 0.8333, 0.4705], ["Ga", 0.5, 0.0, 0.4705], ["Ga", 0.6667, 0.3333, 0.4705], ["Ga", 0.8333, 0.6667, 0.4705], ["Ga", 0.8333, 0.1667, 0.4705], ["N", 0.1667, 0.6667, 0.4574], ["N", 0.3333, 1.0, 0.4574], ["N", 0.1667, 0.1667, 0.4574], ["N", 0.3333, 0.5, 0.4574], ["N", 0.5, 0.8333, 0.4574], ["N", 0.5, 0.3333, 0.4574], ["N", 0.6667, 0.6667, 0.4574], ["N", 0.8333, 1.0, 0.4574], ["N", 0.6667, 0.1667, 0.4574], ["N", 0.8333, 0.5, 0.4574], ["N", 0.0, 0.8333, 0.4574], ["N", 1.0, 0.3333, 0.4574], ["Ga", 0.1667, 0.6667, 0.4171], ["Ga", 0.3333, 1.0, 0.4171], ["Ga", 0.1667, 0.1667, 0.4171], ["Ga", 0.3333, 0.5, 0.4171], ["Ga", 0.5, 0.8333, 0.4171], ["Ga", 0.5, 0.3333, 0.4171], ["Ga", 0.6667, 0.6667, 0.4171], ["Ga", 0.8333, 1.0, 0.4171], ["Ga", 0.6667, 0.1667, 0.4171], ["Ga", 0.8333, 0.5, 0.4171], ["Ga", 0.0, 0.8333, 0.4171], ["Ga", 1.0, 0.3333, 0.4171], ["N", 0.0, 0.5, 0.4039], ["N", 0.1667, 0.8333, 0.4039], ["N", 0.0, 0.0, 0.4039], ["N", 0.1667, 0.3333, 0.4039], ["N", 0.3333, 0.6667, 0.4039], ["N", 0.3333, 0.1667, 0.4039], ["N", 0.5, 0.5, 0.4039], ["N", 0.6667, 0.8333, 0.4039], ["N", 0.5, 0.0, 0.4039], ["N", 0.6667, 0.3333, 0.4039], ["N", 0.8333, 0.6667, 0.4039], ["N", 0.8333, 0.1667, 0.4039], ["Ga", 0.0, 0.5, 0.3636], ["Ga", 0.1667, 0.8333, 0.3636], ["Ga", 0.0, 0.0, 0.3636], ["Ga", 0.1667, 0.3333, 0.3636], ["Ga", 0.3333, 0.6667, 0.3636], ["Ga", 0.3333, 0.1667, 0.3636], ["Ga", 0.5, 0.5, 0.3636], ["Ga", 0.6667, 0.8333, 0.3636], ["Ga", 0.5, 0.0, 0.3636], ["Ga", 0.6667, 0.3333, 0.3636], ["Ga", 0.8333, 0.6667, 0.3636], ["Ga", 0.8333, 0.1667, 0.3636], ["N", 0.1667, 0.6667, 0.3505], ["N", 0.3333, 1.0, 0.3505], ["N", 0.1667, 0.1667, 0.3505], ["N", 0.3333, 0.5, 0.3505], ["N", 0.5, 0.8333, 0.3505], ["N", 0.5, 0.3333, 0.3505], ["N", 0.6667, 0.6667, 0.3505], ["N", 0.8333, 1.0, 0.3505], ["N", 0.6667, 0.1667, 0.3505], ["N", 0.8333, 0.5, 0.3505], ["N", 0.0, 0.8333, 0.3505], ["N", 1.0, 0.3333, 0.3505], ["H", 0.3333, 1.0, 0.3295], ["H", 0.1667, 0.1667, 0.3295], ["H", 0.3333, 0.5, 0.3295], ["H", 0.5, 0.8333, 0.3295], ["H", 0.6667, 0.6667, 0.3295], ["H", 0.6667, 0.1667, 0.3295], ["H", 0.8333, 0.5, 0.3295], ["H", 0.0, 0.8333, 0.3295], ["H", 1.0, 0.3333, 0.3295], ["Ga", 0.9917, 0.5044, 0.9995], ["Ga", 0.1701, 0.8339, 0.0074], ["Ga", 0.9812, 0.9773, 0.9987], ["Ga", 0.1725, 0.348, 0.9998], ["Ga", 0.3218, 0.6425, 0.9989], ["Ga", 0.3287, 0.1667, 0.9973], ["Ga", 0.5251, 0.509, 0.0003], ["Ga", 0.6543, 0.8258, 0.0021], ["Ga", 0.501, 0.9978, 0.9989], ["Ga", 0.6664, 0.3348, 0.9966], ["Ga", 0.8253, 0.675, 0.9988], ["Ga", 0.8402, 0.1704, 0.9996], ["N", 0.1662, 0.663, 0.0124], ["N", 0.3366, 0.0034, 0.0127], ["N", 0.1554, 0.1632, 0.0091], ["N", 0.3494, 0.4975, 0.014], ["N", 0.4838, 0.8243, 0.0127], ["N", 0.4991, 0.3291, 0.0119], ["N", 0.6706, 0.6761, 0.0172], ["N", 0.827, 0.9979, 0.0129], ["N", 0.6695, 0.1683, 0.0117], ["N", 0.8263, 0.5038, 0.0125], ["N", 0.0048, 0.8308, 0.0156], ["N", 0.0006, 0.34, 0.0132], ["Ga", 0.1667, 0.6643, 0.0539], ["Ga", 0.3361, 0.0028, 0.0536], ["Ga", 0.1648, 0.166, 0.0516], ["Ga", 0.3367, 0.5001, 0.0537], ["Ga", 0.4975, 0.832, 0.053], ["Ga", 0.5006, 0.3331, 0.0524], ["Ga", 0.6671, 0.6675, 0.0552], ["Ga", 0.8324, 0.9997, 0.0531], ["Ga", 0.6677, 0.1681, 0.0523], ["Ga", 0.8312, 0.5005, 0.0525], ["Ga", 0.9984, 0.8326, 0.0548], ["Ga", 0.9995, 0.3338, 0.0532], ["N", 0.0, 0.5, 0.0666], ["N", 0.1667, 0.8333, 0.0666], ["N", 0.0, 0.0, 0.0666], ["N", 0.1667, 0.3333, 0.0666], ["N", 0.3333, 0.6667, 0.0666], ["N", 0.3333, 0.1667, 0.0666], ["N", 0.5, 0.5, 0.0666], ["N", 0.6667, 0.8333, 0.0666], ["N", 0.5, 0.0, 0.0666], ["N", 0.6667, 0.3333, 0.0666], ["N", 0.8333, 0.6667, 0.0666], ["N", 0.8333, 0.1667, 0.0666], ["Ga", 0.0, 0.5, 0.1069], ["Ga", 0.1667, 0.8333, 0.1069], ["Ga", 0.0, 0.0, 0.1069], ["Ga", 0.1667, 0.3333, 0.1069], ["Ga", 0.3333, 0.6667, 0.1069], ["Ga", 0.3333, 0.1667, 0.1069], ["Ga", 0.5, 0.5, 0.1069], ["Ga", 0.6667, 0.8333, 0.1069], ["Ga", 0.5, 0.0, 0.1069], ["Ga", 0.6667, 0.3333, 0.1069], ["Ga", 0.8333, 0.6667, 0.1069], ["Ga", 0.8333, 0.1667, 0.1069], ["N", 0.1667, 0.6667, 0.1201], ["N", 0.3333, 1.0, 0.1201], ["N", 0.1667, 0.1667, 0.1201], ["N", 0.3333, 0.5, 0.1201], ["N", 0.5, 0.8333, 0.1201], ["N", 0.5, 0.3333, 0.1201], ["N", 0.6667, 0.6667, 0.1201], ["N", 0.8333, 1.0, 0.1201], ["N", 0.6667, 0.1667, 0.1201], ["N", 0.8333, 0.5, 0.1201], ["N", 0.0, 0.8333, 0.1201], ["N", 1.0, 0.3333, 0.1201], ["Ga", 0.1667, 0.6667, 0.1604], ["Ga", 0.3333, 1.0, 0.1604], ["Ga", 0.1667, 0.1667, 0.1604], ["Ga", 0.3333, 0.5, 0.1604], ["Ga", 0.5, 0.8333, 0.1604], ["Ga", 0.5, 0.3333, 0.1604], ["Ga", 0.6667, 0.6667, 0.1604], ["Ga", 0.8333, 1.0, 0.1604], ["Ga", 0.6667, 0.1667, 0.1604], ["Ga", 0.8333, 0.5, 0.1604], ["Ga", 0.0, 0.8333, 0.1604], ["Ga", 1.0, 0.3333, 0.1604], ["N", 0.0, 0.5, 0.1735], ["N", 0.1667, 0.8333, 0.1735], ["N", 0.0, 0.0, 0.1735], ["N", 0.1667, 0.3333, 0.1735], ["N", 0.3333, 0.6667, 0.1735], ["N", 0.3333, 0.1667, 0.1735], ["N", 0.5, 0.5, 0.1735], ["N", 0.6667, 0.8333, 0.1735], ["N", 0.5, 0.0, 0.1735], ["N", 0.6667, 0.3333, 0.1735], ["N", 0.8333, 0.6667, 0.1735], ["N", 0.8333, 0.1667, 0.1735], ["Ga", 0.0, 0.5, 0.2138], ["Ga", 0.1667, 0.8333, 0.2138], ["Ga", 0.0, 0.0, 0.2138], ["Ga", 0.1667, 0.3333, 0.2138], ["Ga", 0.3333, 0.6667, 0.2138], ["Ga", 0.3333, 0.1667, 0.2138], ["Ga", 0.5, 0.5, 0.2138], ["Ga", 0.6667, 0.8333, 0.2138], ["Ga", 0.5, 0.0, 0.2138], ["Ga", 0.6667, 0.3333, 0.2138], ["Ga", 0.8333, 0.6667, 0.2138], ["Ga", 0.8333, 0.1667, 0.2138], ["N", 0.1667, 0.6667, 0.227], ["N", 0.3333, 1.0, 0.227], ["N", 0.1667, 0.1667, 0.227], ["N", 0.3333, 0.5, 0.227], ["N", 0.5, 0.8333, 0.227], ["N", 0.5, 0.3333, 0.227], ["N", 0.6667, 0.6667, 0.227], ["N", 0.8333, 1.0, 0.227], ["N", 0.6667, 0.1667, 0.227], ["N", 0.8333, 0.5, 0.227], ["N", 0.0, 0.8333, 0.227], ["N", 1.0, 0.3333, 0.227], ["H", 0.3333, 1.0, 0.248], ["H", 0.1667, 0.1667, 0.248], ["H", 0.3333, 0.5, 0.248], ["H", 0.5, 0.8333, 0.248], ["H", 0.6667, 0.6667, 0.248], ["H", 0.6667, 0.1667, 0.248], ["H", 0.8333, 0.5, 0.248], ["H", 0.0, 0.8333, 0.248], ["H", 1.0, 0.3333, 0.248], ["O", 0.8185, 0.9707, 0.7373], ["O", 0.8786, 0.1743, 0.9617], ["O", 0.3059, 0.4612, 0.6709], ["O", 0.2025, 0.4804, 0.9706], ["Dy", 0.6998, 0.9869, 0.9419], ["O", 0.2327, 0.8758, 0.7766], ["O", 0.8365, 0.2274, 0.8584], ["O", 0.0329, 0.9143, 0.6918], ["O", 0.3248, 0.782, 0.6676], ["O", 0.2387, 0.4835, 0.7834], ["O", 0.6122, 0.7888, 0.9656], ["Ga", 0.5949, 0.2581, 0.6733], ["Ga", 0.727, 0.7226, 0.9475], ["O", 0.8009, 0.6334, 0.9239], ["Dy", 0.9375, 0.5368, 0.6965], ["O", 0.6387, 0.8218, 0.6123], ["Dy", 0.0227, 0.3776, 0.9413], ["Ga", 0.9945, 0.0535, 0.6887], ["O", 0.4759, 0.9421, 0.7999], ["Dy", 0.4837, 0.1435, 0.9369], ["O", 0.5204, 0.913, 0.7091], ["Dy", 0.7476, 0.1043, 0.7102], ["O", 0.579, 0.2267, 0.8623], ["O", 0.778, 0.7166, 0.7702], ["Dy", 0.8771, 0.8085, 0.8906], ["O", 0.6153, 0.7011, 0.7143], ["O", 0.949, 0.6672, 0.7318], ["O", 0.4835, 0.4811, 0.7921], ["O", 0.398, 0.9994, 0.8981], ["O", 0.3347, 0.434, 0.7336], ["O", 0.7056, 0.4305, 0.7665], ["O", 0.5527, 0.2755, 0.7094], ["O", 0.1682, 0.3126, 0.6136], ["O", 0.7518, 0.9834, 0.7997], ["O", 0.7446, 0.8459, 0.9187], ["O", 0.9145, 0.4757, 0.8513], ["O", 0.5501, 0.7454, 0.6624], ["Dy", 0.1471, 0.2444, 0.8703], ["Ga", 0.6951, 0.7856, 0.7477], ["Ga", 0.8083, 0.4874, 0.9397], ["O", 0.6112, 0.9599, 0.8552], ["Ga", 0.8734, 0.3567, 0.634], ["O", 0.9602, 0.2361, 0.7702], ["O", 0.3145, 0.9746, 0.7208], ["Dy", 0.3839, 0.6549, 0.6987], ["O", 0.6556, 0.1293, 0.6713], ["O", 0.4055, 0.1796, 0.8145], ["O", 0.3242, 0.6671, 0.6162], ["Ga", 0.5543, 0.0599, 0.8771], ["Ga", 0.4351, 0.2635, 0.8496], ["O", 0.966, 0.2861, 0.6562], ["O", 0.6564, 0.5592, 0.9706], ["O", 0.9642, 0.5193, 0.9622], ["O", 0.1161, 0.498, 0.6992], ["Ga", 0.1293, 0.6935, 0.7893], ["Ga", 0.3901, 0.9427, 0.6893], ["Ga", 0.7209, 0.5078, 0.6404], ["Dy", 0.0149, 0.3993, 0.8091], ["Dy", 0.7066, 0.6528, 0.8141], ["Dy", 0.0272, 0.7049, 0.8442], ["Ga", 0.3589, 0.02, 0.6294], ["O", 0.3339, 0.1487, 0.9605], ["O", 0.6864, 0.0785, 0.9034], ["O", 0.7944, 0.4136, 0.6631], ["Dy", 0.3447, 0.5184, 0.8244], ["O", 0.5252, 0.7414, 0.7639], ["O", 0.3316, 0.1554, 0.614], ["O", 0.137, 0.0916, 0.746], ["Dy", 0.3388, 0.3244, 0.6418], ["O", 0.8354, 0.1617, 0.615], ["O", 0.7794, 0.2734, 0.8056], ["O", 0.027, 0.5113, 0.6166], ["O", 0.2441, 0.9058, 0.8397], ["Dy", 0.1052, 0.8868, 0.7336], ["Ga", 0.1882, 0.6875, 0.6385], ["Ga", 0.1177, 0.3543, 0.6799], ["O", 0.5477, 0.3768, 0.6549], ["O", 0.4672, 0.2222, 0.7612], ["Ga", 0.4085, 0.5474, 0.7644], ["O", 0.9392, 0.0342, 0.8763], ["Ga", 0.5886, 0.8903, 0.8189], ["O", 0.4832, 0.5113, 0.6152], ["O", 0.644, 0.423, 0.8241], ["O", 0.1915, 0.849, 0.6181], ["O", 0.503, 0.0021, 0.6151], ["Ga", 0.4855, 0.6681, 0.6286], ["O", 0.6519, 0.1125, 0.7521], ["O", 0.1315, 0.3484, 0.8361], ["O", 0.831, 0.6557, 0.6161], ["O", 0.0148, 0.53, 0.7704], ["O", 0.5502, 0.7131, 0.8262], ["O", 0.0793, 0.3601, 0.898], ["Ga", 0.7039, 0.7614, 0.6817], ["Ga", 0.247, 0.9665, 0.876], ["Ga", 0.5376, 0.3412, 0.7912], ["O", 0.5219, 0.0057, 0.961], ["Ga", 0.9883, 0.1166, 0.7486], ["O", 0.9562, 0.6864, 0.8003], ["Dy", 0.9834, 0.819, 0.6464], ["O", 0.1226, 0.1793, 0.6635], ["O", 0.0783, 0.8218, 0.8852], ["Ga", 0.7348, 0.3275, 0.8383], ["Ga", 0.3434, 0.9911, 0.8085], ["O", 0.384, 0.3951, 0.8539], ["O", 0.9848, 0.0011, 0.6178], ["O", 0.8727, 0.4073, 0.9138], ["O", 0.7195, 0.3552, 0.6146], ["Dy", 0.6622, 0.9853, 0.6418], ["Dy", 0.118, 0.452, 0.7437], ["Ga", 0.7636, 0.1336, 0.7827], ["Ga", 0.8651, 0.6014, 0.7657], ["O", 0.0106, 0.202, 0.7112], ["Dy", 0.4304, 0.8871, 0.7526], ["O", 0.6677, 0.3233, 0.9575], ["O", 0.8858, 0.8315, 0.9714], ["Ga", 0.7892, 0.0559, 0.8729], ["O", 0.1653, 0.6263, 0.821], ["O", 0.2797, 0.1443, 0.8731], ["O", 0.7851, 0.6678, 0.6672], ["O", 0.8084, 0.9644, 0.6757], ["O", 0.8258, 0.3329, 0.7207], ["O", 0.0477, 0.676, 0.661], ["Dy", 0.3549, 0.2409, 0.729], ["O", 0.836, 0.7193, 0.8506], ["Ga", 0.6591, 0.2875, 0.7412], ["Ga", 0.0104, 0.1752, 0.6309], ["Ga", 0.9358, 0.3784, 0.8812], ["O", 0.3924, 0.0781, 0.6654], ["O", 0.2838, 0.6765, 0.7376]]}, "definitions": "The barrier for holes is the channel's valence edge less the insulator's, and that for electrons is the insulator's conduction edge less the channel's. By our own rule, the glass's valence edge passes over one filled level for every 20 anions, which in oxides usually puts it 0.2 to 0.7 eV under the highest, and with nitrogen can put it further. Its conduction edge passes over up to as many empty levels that are spread over fewer than ten atoms.", "run_times": ["r²SCAN and HSE06 on the channel's crystal in our DFT code (4 atoms): 11 s on 16 vCPUs (Intel Xeon).", "melt, quench and vibrations of the glass with PET-MAD, 6 runs (110 atoms): 1,735 to 2,980 s each on 4 vCPUs (AMD EPYC).", "r²SCAN relaxation of the glass in our DFT code, 6 runs (110 atoms): 299 to 1,157 s each on 16 vCPUs (Intel Xeon).", "levels of the glass in our DFT code, once with HSE06 and twice with dielectric-dependent PBE0, 6 runs (110 atoms): 525 to 899 s each on 16 vCPUs (Intel Xeon).", "melt and quench of the insulator on the channel with PET-MAD, 10 runs (297 atoms): 724 to 2,977 s each on 16 vCPUs (AMD EPYC, Intel Xeon).", "r²SCAN relaxation of the stack in our DFT code, 10 runs (387 atoms): 393 to 1,155 s each on 16 vCPUs (Intel Xeon)."]}